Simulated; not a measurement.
{"step": "Al(hfac)(CH3)* → Al(CH3)* + hfac*", "abbreviations": {"hfac": "hexafluoroacetylacetonate, C5HO2F6"}, "face": "Rh(211)", "about": "Part of a network of reactions for the thermal atomic layer deposition of Rh on itself. The slab was cut from the crystal at rev-vdW-DF2's lattice (a = 3.811 Å), and is 8.4 Å thick, with its lowest 50% of atoms held. It has (111) terraces three atoms wide, between (100) steps. In rev-vdW-DF2's tests of this slab with Cl, CO and an adatom, a finer k-mesh than the energies' moved an energy of adsorption by up to 0.02 eV (1.3%), a wider cell (where the site was the same) by 0.006 eV (0.4%), and more held layers by 0.03 eV (1.7%), where the percentages are of those energies' mean size. The clean slab has no moment in rev-vdW-DF2, but r²SCAN+rVV10 has a magnetic state that is 2 meV an atom lower, which isn't used.", "method": "Plane-wave PAW DFT in our DFT code. rev-vdW-DF2 made the structures and vibrations, from starts that learned potentials proposed, and r²SCAN+rVV10, optB88-vdW and RPBE are single points on those structures. optB88-vdW is close kin to rev-vdW-DF2, so their agreement shows little, and RPBE has no dispersion, so it binds large fragments too weakly. A star marks what is adsorbed. Each fragment is alone in its cell on a clean face, where a film that grows is crowded and rough. Energies are electronic, with no zero-point energy unless they say so. The slab is Rh120, with its lowest 60 atoms held, in a cell of 1.78 nm² by 25 Å, with a dipole correction. Its k-mesh is 2×2 shifted for structures and 2×2 shifted for energies, which are extrapolated from a Gaussian smearing of 0.2 eV. Each energy had a search for lower electronic states. rev-vdW-DF2's also tested for a magnet, and the other methods have spin only where it found one. Wavenumbers are with the slab held still, so by the reduced mass the stretch of a bond to one of its atoms is too low, by up to about half where that atom is much the lighter. Reactants and products are each at their lowest found, and apart, from runs that aren't among those timed here. Atoms count as bonded within 1.22 times the sum of their covalent radii plus 0.1 Å, and hollows of different stacking aren't told apart.", "search": "The learned potential PET-MAD began 32 scans, and refined the lowest, which it also tried at 24 other places. Another learned potential climbed from 32 copies of the lowest tops. DFT tried 3 of the lowest paths, and a lower one may exist. Moves between sites and conformers are taken to be faster than the step. One calculator jumped between all these structures, which is the likely cause of any warning on its trajectory's energy.", "known_errors": ["Against 15 barriers of small molecules on Ru, Rh, Ir and NiAl, derived from measurements (three are those of functionals that match molecular beams, one of them RPBE), the mean absolute error was 0.41 eV (46% of the mean size) in rev-vdW-DF2, 0.50 (55%) in r²SCAN+rVV10, 0.35 (39%) in optB88-vdW and 0.16 (18%) in RPBE. On average rev-vdW-DF2 put the 7 from the gas 0.56 eV (77%) too low, the 5 splittings on the surface 0.29 eV (31%) too low and the 3 recombinations 0.28 eV (22%) too high. In rev-vdW-DF2, 29 differences between them of over 0.2 eV (0.87 on average) were 58% off, and 86% had the right sign. So rev-vdW-DF2 missed our pass mark (0.2 eV and 25%, with differences under 50% off and 85% right in sign). RPBE met it. Trends between faces are barely tested. No measured case had a halogen, a precursor or a large ligand, or was on Mo or a silicide.", "In all 26 whole reactions that were checked against tabulated enthalpies (of metal halides, carbonyls and RuO₄), all four methods put the way from the gaseous precursor to the film too far uphill, by a mean 1.6 to 1.9 eV a molecule (47% to 57% of the mean size). Their spread doesn't show this error, and how it's shared among the steps is unknown.", "A random 162 steps were searched again on PET-MAD alone, about three times as hard and from another seed. In rev-vdW-DF2 its top was over 0.1 eV lower (about 14% of a typical barrier) in 24, and that much higher in 11. Only 10 of the lower ones were converged saddles that lead to the products, and those were at most 0.5 eV lower.", "As a test of the program alone, VASP made r²SCAN+rVV10 single points on the same structures for 1099 steps of smaller fragments without spin. Its barriers differed from our DFT code's by a mean 0.004 eV (0.6% of their mean size), and by at most 0.03."], "outcome": "The top is a saddle that was converged on DFT's forces, with a negative curvature along its mode. DFT relaxations from its two sides gave the structures before and after it. Those could stop at 0.05 eV/Å, so either may be a shelf and no true minimum.", "top_above_the_reactants_eV": {"rev-vdW-DF2": 1.24, "r²SCAN+rVV10": 1.44, "optB88-vdW": 1.18, "RPBE": 1.05, "range": "0.39 eV, 32% of their mean size (0.26 eV without RPBE)"}, "reaction_energy_eV": {"rev-vdW-DF2": 0.7, "r²SCAN+rVV10": 0.77, "optB88-vdW": 0.73, "RPBE": 0.79, "range": "0.09 eV, 12% of their mean size (0.07 eV without RPBE)", "signs": "agree"}, "rates": {"about": "By transition-state theory, at kT/h over the highest in free energy of the top and the two sides, with no tunnelling, diffusion or count of equivalent paths. Where two fragments meet, a constant is per site, and is to be multiplied by both coverages. The adsorbate's atoms vibrate harmonically on a rigid slab, with imaginary modes and those under 50 cm⁻¹ raised to that, which understates the entropy of what is loosely bound.", "°C": [200, 300, 400], "forward": {"rev-vdW-DF2_zero_point_change_to_the_top_eV": -0.03, "rev-vdW-DF2_prefactor_over_the_top_at_300_°C_per_s": "5.2e+13", "log10_rate_constant_per_s": {"rev-vdW-DF2": [0.8, 3.1, 4.7], "r²SCAN+rVV10": [-1.4, 1.3, 3.2], "optB88-vdW": [1.4, 3.6, 5.2], "RPBE": [2.7, 4.7, 6.1], "range": [4.1, 3.4, 2.9], "range_without_RPBE": [2.8, 2.3, 2.0]}}, "backward": {"rev-vdW-DF2_zero_point_change_to_the_top_eV": 0.0, "rev-vdW-DF2_prefactor_over_the_top_at_300_°C_per_s": "6.0e+12", "log10_rate_constant_per_s": {"rev-vdW-DF2": [7.1, 8.1, 8.8], "r²SCAN+rVV10": [5.6, 6.9, 7.8], "optB88-vdW": [8.0, 8.9, 9.5], "RPBE": [10.0, 10.5, 10.9], "range": [4.4, 3.6, 3.1], "range_without_RPBE": [2.4, 2.0, 1.7]}}}, "in_rev-vdW-DF2": {"apart": {"Al(hfac)(CH3)*": "Al to 5 Rh; C to 1 Rh (×3); C to 2 Rh", "Al(CH3)*": "Al to 5 Rh", "hfac*": "O to 2 Rh (×2); C to 1 Rh (×3)"}, "along_the_path": {"before": {"eV_against_the_top_on_the_structures_mesh": -0.89, "parting_Al1–O6_Å": 1.84, "bonded": "Al to 3 Rh; O to 1 Rh (×2); C to 1 Rh (×3)"}, "top": {"eV_against_the_top_on_the_structures_mesh": 0.0, "parting_Al1–O6_Å": 2.54, "bonded": "Al to 4 Rh; O to 1 Rh (×2); C to 1 Rh (×3)"}, "after": {"eV_against_the_top_on_the_structures_mesh": -0.34, "parting_Al1–O6_Å": 3.73, "bonded": "Al to 5 Rh; O to 1 Rh (×2); C to 1 Rh (×3)"}}, "at_the_top": {"bonds_to_the_slab_Å": {"Al1–Rh(s)": [2.43, 2.56, 2.85, 2.94], "O6–Rh(s)": [2.09], "C7–Rh(s)": [2.24], "C8–Rh(s)": [2.17], "C10–Rh(s)": [2.17], "O11–Rh(s)": [2.06]}, "own_bonds_Å": {"Al1–C2": 1.96, "O6–C7": 1.33, "C7–C8": 1.44, "C8–C10": 1.46, "C10–O11": 1.31, "C10–C12": 1.53, "C12–F13": 1.35, "C12–F14": 1.36, "C12–F15": 1.36, "C7–C16": 1.53, "C16–F17": 1.36, "C16–F18": 1.36, "C16–F19": 1.36}, "bader_charge_e": 0.22, "bader_charges_e": {"Al1": 1.94, "C2": -0.71, "O6": -1.07, "C7": 0.62, "C8": -0.09, "C10": 0.66, "O11": -0.98, "C12": 1.74, "F13": -0.64, "F14": -0.61, "F15": -0.64, "C16": 1.73, "F17": -0.64, "F18": -0.61, "F19": -0.64}, "work_function_eV": {"clean": 5.14, "with_it": 5.36}, "d_band_centre_of_the_bonded_atoms_when_clean_eV": -1.74, "largest_move_of_a_slab_atom_Å": 0.13, "wavenumbers_cm-1": "114i 33 44 49 52 63 73 76 88 94 111 124 129 178 200 215 229 232 298 302 358 369 401 416 436 477 506 543 553 608 622 630 632 649 663 704 767 790 842 996 1033 1055 1064 1084 1110 1139 1177 1228 1266 1338 1385 1390 1408 2937 3027 3031 3059", "structure_Å": "Al1 0.00 0.00 0.92; C2 0.01 -0.36 2.84; H3 -0.40 -1.36 3.05; H4 1.05 -0.31 3.19; H5 -0.59 0.39 3.37; O6 1.08 2.24 1.44; C7 1.87 3.23 1.86; C8 3.27 3.15 2.15; H9 3.72 3.98 2.72; C10 4.04 1.91 2.08; O11 3.49 0.73 2.04; C12 5.48 1.98 2.62; F13 6.23 0.93 2.24; F14 5.44 1.98 3.99; F15 6.12 3.12 2.25; C16 1.08 4.31 2.61; F17 1.80 5.45 2.83; F18 0.71 3.84 3.83; F19 -0.06 4.67 1.97; Rh(s) -0.56 0.36 -1.42; Rh(s) 1.32 2.11 -0.63; Rh(s) 1.89 -0.57 -0.70; Rh(s) -2.71 -0.09 0.01; Rh(s) 3.12 3.87 0.11; Rh(s) 3.82 1.19 0.05"}}, "notes": ["Whatever has over nine atoms other than H is in a wider cell than the rest. Each energy is taken against its own cell's clean slab."], "run_times": ["a search for a fragment's poses with the learned potential PET-MAD (139 atoms): 2,175 s on 16 vCPUs (Intel Xeon).", "a search for a step's saddles with the learned potential PET-MAD (139 atoms): 3,169 s on 16 vCPUs (AMD EPYC).", "rev-vdW-DF2 search for a saddle and its ends in our DFT code, with the learned potential PET-MAD choosing the steps, 2 runs (139 atoms): 3,401 to 4,874 s each on 16 vCPUs (Intel Xeon).", "rev-vdW-DF2 relaxation of a slab in our DFT code (120 atoms): 124 s on 16 vCPUs (AMD EPYC).", "rev-vdW-DF2 single point on a slab in our DFT code, with a search for lower electronic states, 3 runs (120 to 139 atoms): 351 to 826 s each on 16 vCPUs (AMD EPYC, Intel Xeon).", "r²SCAN+rVV10 single point on a slab in our DFT code, with a search for lower electronic states, 2 runs (120 to 139 atoms): 295 to 1,149 s each on 16 vCPUs (AMD EPYC, Intel Xeon).", "optB88-vdW single point on a slab in our DFT code, with a search for lower electronic states, 2 runs (120 to 139 atoms): 85 to 148 s each on 16 vCPUs (AMD EPYC, Intel Xeon).", "RPBE single point on a slab in our DFT code, with a search for lower electronic states, 2 runs (120 to 139 atoms): 115 to 174 s each on 16 vCPUs (AMD EPYC, Intel Xeon).", "searches for saddles and their ends with a learned potential, and not DFT (139 atoms): 35 s on one shared H100.", "rev-vdW-DF2 force constants of an adsorbate by finite differences in our DFT code, 4 runs (139 atoms): 1,680 to 5,616 s each on 16 vCPUs (AMD EPYC, Intel Xeon)."]}